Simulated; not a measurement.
{"formula": "CsH", "space_group": "Fm-3m", "property": "the elastic constants, and the bulk, shear and Young's moduli, in a hybrid", "method": {"name": "small strains in a hybrid, starting from the crystal as relaxed in r²SCAN0", "program": "dft", "run_in": "r²SCAN0", "as_run": ["The DFT code strained the relaxed crystal in r²SCAN0. Its stresses are corrected for a coarse k-mesh by runs of r²SCAN."], "in_general": "The crystal is strained slightly along each independent direction, in the hybrid that relaxed it and its own magnetic order. Each cell's atoms are relaxed on a coarse k-mesh, and r²SCAN's change of stress on a fine one corrects for that, except in a magnetic or correlated insulator, or where a strain nearly closes r²SCAN's gap. The moduli are Hill's means at 0 K. The DFT code relaxes the crystal and each strained cell's atoms, and gives the stresses. Our own scripts combine them and fit the constants."}, "notes": ["The DFT code strained the relaxed crystal in r²SCAN0. Its stresses are corrected for a coarse k-mesh by runs of r²SCAN."], "structure": {"cell": {"a": 6.376}, "sites": [["Cs", "4a", 0, 0, 0], ["H", "4b", 0.5, 0.5, 0.5]], "relaxed_in": "r²SCAN0", "starting_structure": "a measured one from the Crystallography Open Database"}, "values": {"bulk_modulus_in_GPa": 10, "shear_modulus_in_GPa": 7, "Young's_modulus_in_GPa": 17}, "notes_on_the_results": {"notes": ["Elastic constants in GPa (atoms relaxed under strains of about 1%): C₁₁ = 24.7, C₁₂ = 2.4, C₄₄ = 4.8.", "A polycrystal, by Hill's mean: bulk modulus 9.8 GPa, shear modulus 6.8 GPa, Young's modulus 16.6 GPa, Poisson's ratio 0.22.", "Held at the hybrid's lattice and not its own, and with its atoms relaxed, r²SCAN gives a bulk modulus of 9.7 GPa and a shear modulus of 6.7 GPa."]}, "run_times": {"this_calculation": ["r²SCAN relaxation in a fixed cell for the elastic constants, 3 runs (2 atoms, 7×7×7 k-mesh, 1 step): 3 to 5 s each on 4 vCPUs (Intel Xeon), summing to 13 s.", "r²SCAN0 relaxation in a fixed cell for the elastic constants, 2 runs (2 atoms, 4×4×4 k-mesh, 1 step): 3 to 6 s each on 16 vCPUs (AMD EPYC).", "r²SCAN single point for the elastic constants, 4 runs (2 atoms): from 3 s (4×4×4 k-mesh) to 4 s (7×7×7 k-mesh) on 4 vCPUs (Intel Xeon), summing to 13 s.", "Together these used 4.1 vCPU-minutes."]}}